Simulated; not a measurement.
{"formula": "NpSnF6", "space_group": "Fm-3m", "property": "magnetic ordering temperature, exchange couplings and magnons", "method": {"name": "r²SCAN+U (U = 1 eV on Np) fit to collinear orders' energies, with a classical Monte Carlo", "program": "The DFT code and UppASD 6.0.2", "known_error": "Our tests had too few crystals with such spins to give its error."}, "notes": ["The couplings are from the energies of collinear orders, with the relaxed crystal held. 10 runs were made, in cells of up to 32 atoms. The k-meshes have 12 to 36 points.", "The Curie–Weiss temperature is much rougher than an ordering temperature, and can have the wrong sign where couplings compete.", "With the same couplings, quantum spins S would have mean-field and Curie–Weiss temperatures (S + 1)/S times as large as these classical ones.", "With a U the couplings and magnons may still be too strong. Classical spins order too low, which can hide that in the temperature.", "The remaining notes are on the crystal's structure and ground state.", "The ground state's moments on neptunium are the spins alone, without the orbital moments that spin–orbit coupling brings. The real moments on neptunium, and their order, may be quite different, or they may vanish.", "With spin–orbit coupling a gap in r²SCAN+U is usually too narrow, so it needn't be nearer the real one than the gap without.", "r²SCAN+U can choose the wrong magnetic order, or give one to a crystal that really has none."], "caution": "Some of these results are doubtful; see the notes after them.", "values": {"neel_temperature_K": null}, "structure": {"cell": {"a": 9.118}, "sites": [["Np", "4a", 0, 0, 0], ["Sn", "4b", 0.5, 0.5, 0.5], ["F", "24e", 0.239, 0, 0]], "relaxed_in": "r²SCAN+U (U = 1 eV on Np)", "starting_structure": "a calculated one from the Alexandria database"}, "ground_state": {"method": "r²SCAN+U", "program": "dft", "energy_above_hull_meV_per_atom": 133, "magnetic_order": "antiferromagnetic"}, "notes_on_the_results": {"notes": ["Because of the f moments of Np, none of the figures below is given as a value.", "They are fitted to E = −Σ J e·e over pairs of unit vectors, so a positive J favours parallel spins. There are 2 couplings, out to 9.1 Å, which take in those of longer bonds. The fit misses the energies by 0.00 meV per spin, where those energies span 0.99 meV per spin. The spins are Np 3.0 μB, by the orders' net moments. Spin–orbit coupling is left out, and the functional describes the f moments of Np badly, so what follows may be far from the truth.", "The chief couplings in meV, each with the first atom's number of such neighbours and how their spins lie: Np–Np −0.06 (12 at 6.45 Å, half opposed), −0.11 (6 at 9.12 Å, opposed).", "All of one atom's couplings add up to: Np +0.66 meV. In such a sum each counts as positive where it favours this order. In the model, parallel spins lie 0.99 meV per spin above this order, with the structure held.", "In the model this order is stable against every small turn, so no spiral, canting or other order lies lower.", "In a classical Monte Carlo (UppASD) it orders at 1.8 K, against 2.5 K in mean field. The order's stiffness depends on distant couplings, which stand in for all longer ones, so the Monte Carlo's figure is rough. Couplings that oppose this order cancel 34% of those that favour it. The Monte Carlo's figure is sensitive to errors in that share. The Curie–Weiss temperature is −5.1 K for these classical spins.", "Magnons, by UppASD's linear spin-wave theory without anisotropy: their band is 0.66 meV wide, and long waves travel at 0.53 km/s in the fastest direction and 0.37 in the slowest. But the long waves depend too much on distant couplings for that to be given as a value."]}, "run_times": {"this_property": ["r²SCAN+U single point, 8 runs (spin-polarised): from 25 s (16 atoms, 36 k-points) to 2.1 min (32 atoms, 12 k-points) on 4 vCPUs (Intel Xeon), summing to 7.7 min.", "r²SCAN+U single point, 2 runs (32 atoms, 12 k-points, spin-polarised): 32 to 44 s each on 16 vCPUs (Intel Xeon).", "UppASD, classical Heisenberg Monte Carlo temperature scan with the model's ground state and spin waves (2 spins and 18 couplings per cell, supercells of some thousands of spins): 19 s on 16 vCPUs (AMD EPYC).", "Together these used 56 vCPU-minutes."]}}